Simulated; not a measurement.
{"formula": "GdYO2S", "space_group": "P3m1", "property": "relaxed structure and formation energy", "method": {"name": "r²SCAN", "program": "dft", "known_error": "On oxides and halides in our tests, it missed measured formation enthalpies by 0.07 eV per atom and volumes by 1% on average. Its competing phases and elements may have used any of our builds. Put on one zero, their energies agreed within 0.13 meV per atom in nine of ten, but about one magnetic run in fifty ended in another state."}, "notes": ["A learned potential took the relaxation's first steps, and DFT finished it. No distortion of lower symmetry was looked for, except any that an order of spins or orbitals brings, so the crystal may be unstable against one.", "The hull is built from a list of measured and predicted phases of these elements, in the same method. Most of those were relaxed by a learned potential and then loosely by DFT, which in a few left the potential's cell as it was.", "In our tests the cohesive energies of 22 transition metals missed by 0.4 eV per atom on average, and a compound carries its elements' errors in proportion.", "A label such as O1 counts that element's sites, in the structure's order.", "Our list of phases has no other structure of this formula, so none was compared.", "Its gap is called direct or indirect in the zone of the magnetic cell, which is 4 times as large as the crystal's primitive cell and folds its bands.", "The gap in r²SCAN is typically 20 to 30% too narrow, by our tests.", "r²SCAN can choose the wrong magnetic order, or give one to a crystal that really has none."], "values": {"formation_energy_eV_per_atom": -3.467, "energy_above_hull_meV_per_atom": 2, "cohesive_energy_eV_per_atom": 6.82, "band_gap_eV": 3.35, "gap_is_direct": false, "least_direct_gap_eV": 3.5, "density_g_per_cm3": 6.13, "volume_Å3_per_atom": 16.8, "magnetic_order": "antiferromagnetic", "kind_of_order_is_decided_in_this_method": true, "net_moment_μB_per_formula_unit": 0.0, "dimensions_of_bonding": 3, "is_polar": true, "nearest_neighbours_Å": {"Y–O": 2.28, "Gd–O": 2.29, "Y–S": 2.88}, "neighbours": {"Gd": "4 O (3 at 2.29 and 1 at 2.32 Å) and 3 S at 2.91 Å", "Y": "4 O at 2.28 Å and 3 S at 2.88 Å", "O1": "3 Y at 2.28 Å and 1 Gd at 2.32 Å", "O2": "1 Y at 2.28 Å and 3 Gd at 2.29 Å", "S": "3 Y at 2.88 Å and 3 Gd at 2.91 Å"}, "shortest_distances_of_other_pairs_Å": {"Gd–Y": 3.63, "Gd–Gd": 3.82, "Y–Y": 3.82}, "lowest_mixture_of_other_formulas": [{"formula": "Gd2O2S", "space_group": "P-3m1", "share_of_atoms": 0.5, "formation_energy_eV_per_atom": -3.422, "structure_is_from": "the Materials Project"}, {"formula": "Y2O2S", "space_group": "P-3m1", "share_of_atoms": 0.5, "formation_energy_eV_per_atom": -3.516, "structure_is_from": "the Materials Project"}], "energy_above_that_mixture_meV_per_atom": 2}, "structure": {"cell": {"a": 3.824, "c": 6.634}, "sites": [["Gd", "1a", 0, 0, 0], ["Y", "1b", "1/3", "2/3", 0.4353], ["O", "1a", 0, 0, 0.3495], ["O", "1b", "1/3", "2/3", 0.0916], ["S", "1c", "2/3", "1/3", 0.7151]], "relaxed_in": "r²SCAN", "before_relaxation": {"source": "a calculated one from the Open Quantum Materials Database", "space_group": "P3m1", "cell": {"a": 3.817, "c": 6.617}, "sites": [["Gd", "1a", 0, 0, 0], ["Y", "1b", "1/3", "2/3", 0.4369], ["O", "1a", 0, 0, 0.3494], ["O", "1b", "1/3", "2/3", 0.09], ["S", "1c", "2/3", "1/3", 0.7167]]}}, "notes_on_the_results": {"notes": ["Through its 4 O and 3 S, Gd shares edges with 6 Gd and 6 Y, and corners with 3 Y. Through its 4 O and 3 S, Y shares edges with 6 Gd and 6 Y, and corners with 3 Gd.", "The formation energy is relative to ferromagnetic hcp Gd, hcp Y (ferromagnetic in r²SCAN, unlike the real metal; the moments lower that metal by about 40 meV per Y atom), O₂ molecules and orthorhombic S₈."]}, "run_times": {"relaxation_and_ground_state": ["The learned potential PET-OMat, first guess at the structure, which DFT may not use (5 atoms): 12 s on 4 vCPUs (AMD EPYC).", "r²SCAN single point, 7 runs (spin-polarised): from 6 s (5 atoms, 144 k-points, light settings) to 22 s (10 atoms, 72 k-points, light settings) on 4 vCPUs, summing to 87 s.", "r²SCAN single point, 4 runs (spin-polarised): from 7 s (20 atoms, 48 k-points, light settings) to 23 s (20 atoms, 144 k-points) on 16 vCPUs, summing to 63 s.", "r²SCAN relaxation (5 atoms, 144 k-points, spin-polarised, 7 steps): 18 s on 4 vCPUs (Intel Xeon).", "r²SCAN single point with band energies, 2 runs (20 atoms, 144 k-points, spin-polarised): 62 s (bands at 68 k-points) and 78 s (bands at 34 k-points) on 16 vCPUs.", "Together these used 62 vCPU-minutes."]}}